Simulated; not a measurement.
{"formula": "Ba4Al3Sn", "space_group": "Pmm2", "property": "Mössbauer parameters", "of": {"nucleus": "119Sn"}, "method": {"name": "r²SCAN", "program": "dft", "known_error": "In our tests its isomer shifts missed 27 measured ones by 0.12 mm/s on average, and its splittings were typically a quarter off, and too large for tin(II)."}, "notes": ["The parameters are for atoms at rest. Velocities are for the γ ray of 23.87 keV. The splitting has the sign of eQVzz, for the excited level's tabulated quadrupole moment Q of −132 mb (Stone, IAEA, INDC(NDS)-0833, 2021).", "The hyperfine field rests on the calculated magnetic order, leaves out its orbital and dipolar parts, and isn't given as a value. At Sb in Pd₂MnSb it was 15% too large (Phys. Rev. C 13, OSTI 7362589).", "The isomer shift is against CaSnO₃ or SnO₂, from the density at the nucleus by a straight line that is fitted to the measured shifts of 27 sites. How well it ranks similar crystals hasn't been tested.", "Spin–orbit coupling is left out, which can move the gradients at and beside Sn. In our tests it moved some heavy elements' by next to nothing, and Bi's in Bi₂Se₃ by over half.", "The gradients are those of the magnetic state, whose order, uneven filling of the orbitals or slight distortion can give a site a gradient or an asymmetry that the structure's symmetry forbids.", "Where the asymmetry is near 1, the signs and Vzz's axis say little."], "caution": "The crystal's structure or ground state is in some doubt; see the notes after the results.", "structure": {"cell": {"a": 4.638, "b": 5.233, "c": 12.805}, "sites": [["Ba", "1a", 0, 0, 0], ["Ba", "1b", 0, 0.5, 0.5035], ["Ba", "1c", 0.5, 0, 0.2822], ["Ba", "1d", 0.5, 0.5, 0.7835], ["Al", "1a", 0, 0, 0.6956], ["Al", "1b", 0, 0.5, 0.2052], ["Al", "1c", 0.5, 0, 0.5923], ["Sn", "1d", 0.5, 0.5, 0.0765]], "relaxed_in": "r²SCAN", "starting_structure": "a guess, made by putting other elements into a known structure and scaling its cell"}, "values": {"sites": {"Sn": {"isomer_shift_mm_per_s": 1.9, "quadrupole_splitting_mm_per_s": -0.59, "Vzz_1e21_V_per_m2": 6.26, "asymmetry": 0.91, "Vzz_axis": "along a", "contact_hyperfine_field_T": null}}}, "ground_state": {"method": "r²SCAN", "program": "dft", "energy_above_hull_meV_per_atom": 105, "magnetic_order": "ferromagnetic", "kind_of_order_is_decided_in_this_method": false}, "notes_on_the_results": {"notes": ["At Sn the calculation gives a contact hyperfine field of +2.2 T, counted as positive along the crystal's net spin moment.", "By Löwdin's projections, Sn's valence shell holds 1.33 s and 3.07 p electrons, of which the p orbital along the axis of Vzz holds 0.91 electrons, and the two across it 1.08 each on average. These counts move charge from anions to cations, so they compare only between sites with like neighbours, and to about 0.03 electron. In our tests an imbalance of under 0.2 electron followed the gradient poorly. In a few test crystals an s electron was worth about +3.6 mm/s of shift, and a p electron −0.4.", "The remaining notes are on the crystal's structure and ground state.", "The magnetic order is undecided, since the lowest states are too close to rank with confidence. DFT often gives a metal weak moments that the real one lacks, so this one's may not be real."]}, "run_times": {"this_property": ["r²SCAN single point with electric field gradients, 2 runs (8 atoms, spin-polarised): 68 s (616 k-points) and 2.0 min (1,320 k-points) on 16 vCPUs (AMD EPYC).", "r²SCAN single point (8 atoms, 288 k-points, spin-polarised): 77 s on 16 vCPUs (AMD EPYC).", "Together these used 70 vCPU-minutes."]}}